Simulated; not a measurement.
{"formula": "CdAlAsSe", "space_group": "R3m", "property": "point defect", "of": {"defect": "Se vacancy"}, "method": {"name": "r²SCAN+rVV10 supercell at one k-point, searched from several starting structures in PBEsol, corrected for its size, and set against HSE06's band edges", "program": "VASP 6.6.1, with our DFT code for the band edges and the permittivity, and pydefect 0.10.1 for the correction", "known_error": "Seven anion vacancies' levels were 0.6 eV from measured ones on average; formation energies were 0.5 eV off for Schottky and Frenkel pairs, nearly all in halides, and a like calculation of neutral oxygen vacancies was 0.8 eV off."}, "notes": ["Charges from +2 to −4 were calculated, in a supercell of 48 atoms whose images lie 11.0 Å apart. There, at one mean-value k-point, away from Γ, VASP relaxed 20 defect structures with PBEsol, and then, with r²SCAN+rVV10, the best at each charge that the defect held. A relaxation stops, often at its first step in the second functional, once it is predicted to gain under 4 meV more in the first or 8 meV in the second, and that gain is counted. One that runs out of steps may have up to 50 meV left. The size correction (after Kumagai and Oba) uses a static permittivity of 10.0 to 10.5 by axis.", "Only the nearest neighbours are listed, so longer bonds may be left out.", "The remaining notes are on the crystal's structure and ground state.", "The gap in r²SCAN+rVV10 is typically 20 to 30% too narrow, by our tests."], "caution": "Some of these results are doubtful; see the notes after them.", "structure": {"cell": {"a": 4.104, "c": 20.663}, "sites": [["Cd", "3a", 0, 0, 0], ["Al", "3a", 0, 0, 0.4935], ["As", "3a", 0, 0, 0.1254], ["Se", "3a", 0, 0, 0.6105]], "relaxed_in": "r²SCAN+rVV10", "starting_structure": "a calculated one, made by putting other elements into a structure from the Materials Project or the Crystallography Open Database and relaxing it with the learned potential PET-OMat"}, "values": {"host_band_gap_eV": 2.01, "stable_charges": [2, 0], "transition_levels": [{"charges": "+2/0", "above_valence_band_eV": 0.39, "below_conduction_band_eV": 1.61}], "formation_energy_with_fermi_level_at_valence_band_top_eV": {"+2": 0.32, "+1": 1.01, "0": 1.11, "-1": 3.15, "-2": 5.22}, "formation_energy_with_fermi_level_in_mid_gap_eV": 1.11, "growth_for_these_energies": {"favours_the_defect": "most", "chemical_potentials_from_elements_at_0_K_eV": {"Se": -1.45}, "in_equilibrium_with": ["the phases into which the crystal would decompose, in its place", "elemental Cd", "solid AlAs from the Materials Project"]}, "opposite_growth": {"chemical_potentials_from_elements_at_0_K_eV": {"Se": -0.93}, "in_equilibrium_with": ["the phases into which the crystal would decompose, in its place", "elemental As", "solid CdSe from the Materials Project", "solid CdAl₂Se₄ from the Materials Project"], "adds_to_formation_energy_eV": 0.52}, "capture_of_a_carrier": {"charge_before": 2, "captures": "electron", "zero_phonon_line_eV": 1.31, "relaxation_energy_eV": 0.92, "mean_phonon_energy_meV": 10, "huang_rhys_factor": 89.0, "classical_barrier_to_nonradiative_capture_eV": 0.04, "emission_peak_if_radiative_eV": null, "emission_width_at_300_K_eV": null}}, "ground_state": {"method": "r²SCAN+rVV10", "program": "our DFT code", "energy_above_hull_meV_per_atom": 11, "magnetic_order": "none"}, "notes_on_the_results": {"notes": ["Aligned by the mean electrostatic potential, HSE06's valence-band top lies 0.24 eV below r²SCAN+rVV10's, and its conduction-band bottom 0.14 eV above r²SCAN+rVV10's, whose gap is 1.62 eV with the supercell's settings. Unless it is said below, a deep level stays put while those edges move, so its depth changes by that edge's shift.", "The level (+2/0) takes more than one electron at once (negative U), and there the charge +1 lies 0.30 eV higher. No negative state was found to be stable in the gap (though the crossing (0/−1) lies only 0.03 eV inside the conduction band).", "At a charge of +2, its nearest Al (at first 2.42 Å away) moves about 0.5 Å outwards, and its 3 nearest Cd (at first 2.64 Å away) move about 0.35 Å outwards. At a charge of 0, its nearest Al (at first 2.42 Å away) moves about 0.25 Å outwards, and its 3 nearest Cd (at first 2.64 Å away) move about 0.65 Å inwards.", "At a charge of −2 it or the atoms near it can rearrange, but the best such structure that was found misses being stable by 0.10 eV where it comes nearest: one Cd atom nearby moves 1.5 Å towards the site, and then has 1 Al at 2.66 Å, 2 Se at 2.82 Å and 2 Cd at 3.00 to 3.08 Å.", "These energies put the crystal 11 meV per atom above its competing phases of other formulas, which is within the functional's error, so it is taken as level with them, which narrows the chemical potentials' range or fixes them.", "At a charge of +2 the defect can capture an electron from the conduction-band bottom, which frees 1.31 eV. The atoms then move, by 15.0 amu^½ Å in mass-weighted distance, and give 0.92 eV to phonons, so the emission peaks at 0.40 eV. Of that relaxation, 0.05 eV is the correction for the cell's size, mostly for the ions' polarisation beyond it. The motion and its forces are only those within the cell. By the forces that set off that motion, the phonons' mean energy is 10 meV, and so the Huang–Rhys factor is 89. That makes the band 0.23 eV wide at half its height in the cold, and 0.52 eV at 300 K. The two states' parabolas cross 0.04 eV up, which is the classical barrier to capture without light. Any error in HSE06's gap passes into these energies. This capture is at the level (+2/+1), 0.70 eV above the valence-band top and 1.31 eV below the conduction-band bottom. That isn't among the levels above, since the state at a charge of +1 misses being stable by 0.30 eV where it comes nearest. In that state, with one unpaired electron and 70% of the atoms' spin on three Cd, three As and two Se, its nearest Al (at first 2.42 Å away) moves about 0.5 Å outwards, and its 3 nearest Cd (at first 2.64 Å away) move about 0.4 Å inwards. Stiff modes rule the phonons' mean energy, so the Huang–Rhys factor is a lower bound. By these energies so much of what the capture frees goes to phonons that it would hardly give light, so its peak and width are only for information. In our tests in GaN, this method's emission peaks were 0.15 to 0.9 eV too low.", "With the Fermi level at the valence-band top, the formation energy is 8.52 eV at a charge of −3 and 11.70 eV at −4. By these runs those charges are never stable, and in a larger cell the defect may not keep them."]}, "run_times": {"this_property": ["Our DFT code, r²SCAN single point, 2 runs (4 atoms): 6 s (108 k-points) and 7 s (400 k-points) on 4 vCPUs (Intel Xeon 6975P-C).", "Our DFT code, r²SCAN single point with band energies, 3 runs (4 atoms): from 4 s (108 k-points, bands at 3 k-points) to 10 s (108 k-points, bands at 68 k-points) on 4 vCPUs, summing to 21 s.", "Our DFT code, HSE06 single point (4 atoms, 108 k-points): 13 s on 16 vCPUs (AMD EPYC).", "Our DFT code, r²SCAN DFPT Γ-point phonons, permittivity and Born charges with their ground state (4 atoms, 196 k-points, 9×9×9 k-mesh for the density and further k-points of its own for the field's response): 78 s on 4 vCPUs (AMD EPYC).", "pydefect, finite-size charge corrections, 24 runs: 2 to 3 s each on 4 vCPUs (AMD EPYC), summing to 55 s.", "Its runs, timed or not, include those on the perfect crystal, and any on an element, but not those behind its hull of competing phases."]}}